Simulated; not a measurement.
{"series": "Guests put into the same voids of amorphous Ni₅₀Ta₅₀, in which only the guest changes", "guest": "Nb", "host": "amorphous Ni₅₀Ta₅₀", "what": "One extra Nb atom, put in turn into each cell's roomiest void and the roomiest that lies 4.5 Å or more from that, and the lowest way that was found out of the place in which it comes to rest. That can be the site of a host atom, which it has pushed away. These are single hops, often uphill or with neighbours moving too, and not a path across the film.", "method": "Plane-wave PAW DFT in our DFT code, in neutral cells at the host's own lattice, with a Gaussian smearing of 0.1 eV and no vibrational terms. r²SCAN relaxed the atoms to about 0.025 eV/Å, and ran climbing-image elastic bands to 0.06, at the one k-point (¼, ¼, ¼) and without the program's default test that a top has only one unstable direction. Its energies are single points with a search for lower electronic states, on a shifted 2×2×2 mesh, with a smooth cutoff centred on 510 eV, and are extrapolated to no smearing. PBEsol and RPBE have the same structures, scaled to the host's volume in that functional, with no relaxation or search of their own, so a very low barrier can come out negative. They start from r²SCAN's state, or for a foreign guest from V to Ni afresh, with a moment on it.", "search": "The learned potential PET-MAD-S 1.6 let the guest fall, up to six times, to any lower state that it found within 2 Å or behind a barrier under 0.3 eV. It then pulled it in up to 16 directions until it rested in a well 2 Å or more away, and relaxed up to six of those paths. r²SCAN ran up to four of the lowest. From r²SCAN's start, another learned potential then made bands to up to 32 points around the guest, and r²SCAN ran up to three of the lowest. Where r²SCAN met a lower start, both searches proposed again from there, for up to six rounds in all. r²SCAN's lowest band from the last start that moves the guest 1.8 Å or more is given, with any that ends in a well preferred. In 2 of the voids a like guest's result pointed to a much lower path or site, so its path, or its whole structure with this guest in its place, was tried too, with more rounds from any lower start. ", "definitions": "The solution energy is the cell's with the guest, less the host's and that of an atom of the guest's element. Where the host relaxed to a lower state once the guest was taken out, that state is the reference (host_settled_by_eV). The barrier is the path's top over its start, and the top over the element is the sum of those two. Any settling of the glass along the path counts in its top and end. An element's reference is its crystal, relaxed in each functional: body-centred cubic Nb. A rate is (kT/h) exp(−barrier/kT), with that prefactor assumed, for a guest that is already at the start. It ignores the hop back, and so is no rate of diffusion. Neighbours lie within 0.45 Å of the sum of the two covalent radii. Charges and volumes are Bader's, and are null where the program warned of unstable basins at or beside the guest, and for Be, whose charges proved erratic. Moments are Hirshfeld's, and in a host that is otherwise no magnet a small one on the cell alone may be an artefact. atoms_near lists those within 3.6 Å of the guest, by their x, y and z from it in Å. band is at the one k-point, and gives each image's distance of the guest from its start in Å, and its energy in eV. Of the other bands, an unfinished one was usually stopped as too high, so its top is no saddle, and one to no well ends under 0.05 eV below its top. band's_warnings are the program's own codes. estimated_change_at_a_relaxed_volume_eV comes from the pressures and the bulk modulus, and isn't included in any value.", "lab_check": "This missed its check. In 16 scored cases in glasses of metals alone, the main method's mean barrier was on average 48% from the measured activation energy of diffusion (Hahn et al., 1987; Dörner and Mehrer, 1991; Sharma et al., 1994; Faupel et al., 2003; Rigoni et al., 2024), and too low in all, where our mark was 20%. So these single hops' barriers and rates shouldn't be taken for those of long-range diffusion. Changes between guests in one glass were off by a mean of 0.18 eV, or 65% of their measured size, and 8 of the 8 over 0.3 eV had the right sign. Ag's mean barrier in CuZr was 32% over a doubtful measurement that we had set aside beforehand. No solution energy was checked.", "known_errors": "Sites differ, so in nitrides and carbides a case's mean solution energy has a standard error of about 0.24 eV (34% of its typical size), and its mean barrier one of 0.23 eV (18%). In other hosts those are 0.16 eV (26%) and 0.18 eV (16%). A missed path leaves a barrier too high, and a missed site leaves a solution energy too high and usually its barrier too low. A settling of the glass that no run exposed counts as binding, and leaves a solution energy too low. The later rounds of the search lowered the first round's top by over 0.1 eV in 161 of 791 voids. In 5% of hops the motion across the top is chiefly the host's, so the barrier of the guest's own step may differ. In 15 cases, a search twice as hard from another seed moved 90 solution energies by a mean of 0.24 eV (31% of their mean size): 22 down and 14 up by over 0.1 eV, and at worst by 2.0. It moved 88 barriers by a mean of 0.29 eV (22% of their mean size): 22 down and 24 up by over 0.1 eV, and at worst by 2.5. It moved those 15 cases' mean barriers by a mean of 0.16 eV (12% of their mean size). Going from the one k-point to the mesh moved 1309 barriers of voids and vacancies by a mean of 0.05 eV (5% of their mean size), and a 3×3×3 mesh then moved 16 voids' barriers by a mean of 0.02 eV (1% of their mean size). VASP's r²SCAN, on the same structures, differed from 23 barriers by a mean of 0.005 eV (0.5% of their mean size). The test of a top's order left 13 voids' barriers unchanged, 12 of them in metallic glasses. Three more, in trial cells of nitrides, gave no comparison, as the repeat found a lower start. No larger cell was tried.", "the_host": {"cells": "3 periodic cells with no surface, chosen from four or five for a low energy and no strong Bragg peak, though so small a cell can be partly ordered or demixed. Learned potentials quenched them from the melt (NEP89, under 1 GPa, at about 2 and 8 K/ps). The learned PET-MAD-S 1.6 annealed each briefly and kept whichever of 450 or more local disturbances, swaps of unlike atoms among them, lowered it, and r²SCAN relaxed it to about zero stress. Such a glass can still settle further, and a deposited film can be more porous, less pure or crystalline.", "atoms_in_a_cell": {"Ni": 50, "Ta": 50}, "in_r²SCAN_without_spin": {"density_g_cm3": 13.91, "one_cell's_rough_bulk_modulus_GPa": 230, "states_at_the_Fermi_level_per_eV_and_atom": 0.83, "mean_Bader_charges_e": {"Ni": -0.81, "Ta": 0.81}}}, "over_the_voids": {"solution_energy_eV": {"count": 6, "mean": {"PBEsol": 0.55, "RPBE": 0.54}, "r²SCAN's_standard_error": 0.24, "methods'_agreement_beyond_0.05_eV": {"on_each_member's_sign": {"agree": 6, "disagree": 0}, "on_each_pair's_order": {"agree": 12, "disagree": 0, "too_close_to_tell": 3}}}, "barrier_eV": {"count": 6, "mean": {"r²SCAN": 1.55, "PBEsol": 1.51}, "r²SCAN's_range": [2.59], "r²SCAN's_standard_error": 0.24, "methods'_agreement_beyond_0.05_eV": {"on_each_member's_sign": {"agree": 6, "disagree": 0}, "on_each_pair's_order": {"agree": 12, "disagree": 0, "too_close_to_tell": 3}}}, "top_over_the_element_eV": {"count": 6, "mean": {"r²SCAN": 2.15, "PBEsol": 2.06, "RPBE": 1.92}, "r²SCAN's_range": [2.8], "r²SCAN's_standard_error": 0.21, "methods'_agreement_beyond_0.05_eV": {"on_each_member's_sign": {"agree": 6, "disagree": 0}, "on_each_pair's_order": {"agree": 13, "disagree": 1, "too_close_to_tell": 1}}}}, "voids": [{"cell": 1, "took_the_site_of_a_host_atom": "Ni", "doubts": ["Some of these results are doubtful; see the notes after them."], "solution_energy_eV": {"r²SCAN": 0.18, "RPBE": 0.18}, "barrier_eV": {"r²SCAN": 1.64, "PBEsol": 1.65, "RPBE": 1.49}, "top_over_the_element_eV": {"r²SCAN": 1.82, "PBEsol": 1.8, "RPBE": 1.67}, "end_over_start_eV": {"r²SCAN": 0.27, "PBEsol": 0.31, "RPBE": 0.26}, "log10_of_the_hop's_rate_per_s": {"100 °C": {"r²SCAN": -9.2, "PBEsol": -9.3, "RPBE": -7.2, "spread": 2.1}, "400 °C": {"r²SCAN": 0.9, "PBEsol": 0.8, "RPBE": 2.0, "spread": 1.2}}, "in_r²SCAN": {"start's_distance_from_the_void_Å": 1.8, "at_the_start": {"neighbours": {"Ni": {"count": 3, "shortest_Å": 2.63, "mean_Å": 2.73}, "Ta": {"count": 10, "shortest_Å": 2.59, "mean_Å": 2.96}}, "charge_e": 0.33, "volume_Å³": 15.7, "moment_μB": 0.0, "atoms_near": "Ta 0.83 2.13 1.23; Ni -1.56 -1.72 -1.23; Ta 1.55 -1.13 1.88; Ni 2.30 -1.10 -1.03; Ni -1.32 2.47 -0.04; Ta 0.37 -0.60 -2.73; Ta -1.47 -1.87 1.56; Ta -2.45 0.69 -1.36; Ta 0.44 2.20 -1.96; Ta -2.40 0.77 1.67; Ta 0.58 -2.88 -0.72; Ta 3.15 0.99 0.24; Ta -0.09 0.36 3.37"}, "host_atoms_displaced_over_1_Å_at_the_start": {"Ni": 1}, "rise_in_the_cell's_pressure_on_insertion_GPa": 2.67, "estimated_change_at_a_relaxed_volume_eV": {"solution_energy": -0.14, "barrier": -0.06}, "at_the_top": {"neighbours": {"Ni": {"count": 4, "shortest_Å": 2.35, "mean_Å": 2.58}, "Ta": {"count": 9, "shortest_Å": 2.75, "mean_Å": 3.04}}, "charge_e": 0.65, "volume_Å³": 14.7, "moment_μB": 0.0}, "moving_most_across_the_top": "Ni, 5.3 Å from the guest", "at_the_end": {"neighbours": {"Ni": {"count": 8, "shortest_Å": 2.43, "mean_Å": 2.73}, "Ta": {"count": 7, "shortest_Å": 2.6, "mean_Å": 3.09}}, "charge_e": 0.76, "volume_Å³": 14.2, "moment_μB": 0.0}, "jump_Å": 2.57, "neighbours_left_behind": 5, "other_atoms_that_moved_over_1_Å": ["Ni 2.7", "Ni 2.5", "Ni 2.4", "Ta 2.3"], "band": [[0.0, 0.0], [0.1, 0.33], [0.3, 1.04], [0.5, 1.55], [0.7, 1.55], [0.7, 1.59], [0.9, 1.57], [1.5, 1.17], [2.0, 0.84], [2.3, 0.44], [2.6, 0.26]], "other_bands'_tops_eV": ["2.97", "3.09 (unfinished)", "3.09 (unfinished)", "3.45 (unfinished)", "3.75 (unfinished)", "4.25 (unfinished)"], "moved_with_spin": false, "rise_in_the_cell's_pressure_from_start_to_top_GPa": 0.52}, "notes_on_the_results": {"doubts": ["The motion across the top is chiefly that of other atoms, so the barrier of the hopping atom's own step may differ."]}}, {"cell": 1, "took_the_site_of_a_host_atom": "Ni", "doubts": ["Some of these results are doubtful; see the notes after them."], "barrier_eV": {"PBEsol": 1.05, "RPBE": 0.97}, "end_over_start_eV": {"r²SCAN": 0.33, "PBEsol": 0.44, "RPBE": 0.34}, "log10_of_the_hop's_rate_per_s": {"100 °C": {"r²SCAN": -0.4, "PBEsol": -1.3, "RPBE": -0.2, "spread": 1.1}, "400 °C": {"r²SCAN": 5.8, "PBEsol": 5.3, "RPBE": 5.9, "spread": 0.6}}, "in_r²SCAN": {"start's_distance_from_the_void_Å": 1.3, "at_the_start": {"neighbours": {"Ni": {"count": 5, "shortest_Å": 2.45, "mean_Å": 2.61}, "Ta": {"count": 10, "shortest_Å": 2.6, "mean_Å": 3.17}}, "charge_e": 0.58, "volume_Å³": 14.8, "moment_μB": 0.0, "atoms_near": "Ni -0.89 -1.29 -1.89; Ni -0.04 -2.38 0.64; Ni -1.39 0.57 2.00; Ni -2.59 -0.07 -0.25; Ta -1.05 2.38 0.08; Ta 2.35 -0.89 0.70; Ta 2.38 1.61 -0.74; Ni 0.29 2.07 -2.18; Ta 1.15 -0.52 -2.75; Ta 1.20 2.11 1.92; Ta 0.44 -1.13 2.87; Ta -1.83 1.00 -2.61; Ta -2.65 -1.63 1.78"}, "host_atoms_displaced_over_1_Å_at_the_start": {"Ni": 1}, "rise_in_the_cell's_pressure_on_insertion_GPa": 2.82, "estimated_change_at_a_relaxed_volume_eV": {"solution_energy": -0.16, "barrier": -0.05}, "at_the_top": {"neighbours": {"Ni": {"count": 4, "shortest_Å": 2.53, "mean_Å": 2.72}, "Ta": {"count": 8, "shortest_Å": 2.56, "mean_Å": 2.94}}, "charge_e": 0.24, "volume_Å³": 15.9, "moment_μB": 0.0, "atoms_near": "Ni 0.63 -0.55 -2.39; Ta -0.18 1.83 -1.78; Ta 1.27 -1.77 1.48; Ta 0.13 0.81 2.55; Ni -1.02 2.39 0.82; Ni -1.83 -0.45 -2.01; Ta -1.85 -2.03 0.15; Ta 1.96 1.96 0.34; Ni 0.68 -2.61 -1.02; Ta 2.80 -1.28 -1.04; Ni 2.94 -0.04 1.60; Ta -2.93 1.62 -0.70; Ta -2.88 0.69 1.77"}, "moving_most_across_the_top": "Ni, 3.7 Å from the guest", "at_the_end": {"neighbours": {"Ni": {"count": 4, "shortest_Å": 2.55, "mean_Å": 2.72}, "Ta": {"count": 9, "shortest_Å": 2.62, "mean_Å": 3.0}}, "charge_e": 0.31, "volume_Å³": 15.7, "moment_μB": 0.0}, "jump_Å": 1.99, "neighbours_left_behind": 7, "other_atoms_that_moved_over_1_Å": ["Ni 5.0", "Ni 1.9", "Ta 1.1"], "band": [[0.0, 0.0], [0.6, 0.75], [1.3, 0.55], [1.7, -0.21], [1.7, 0.01], [1.7, 0.67], [1.9, 0.74], [1.9, 1.01], [1.9, 0.88], [2.0, 0.46], [2.0, 0.23]], "band's_warnings": ["neb_end_point"], "other_bands'_tops_eV": ["1.02", "1.72 (unfinished)", "2.13 (unfinished)", "2.33 (unfinished)"], "moved_with_spin": false, "rise_in_the_cell's_pressure_from_start_to_top_GPa": 0.39}, "notes_on_the_results": {"doubts": ["The motion across the top is chiefly that of other atoms, so the barrier of the hopping atom's own step may differ."]}}, {"cell": 2, "took_the_site_of_a_host_atom": "Ta", "solution_energy_eV": {"r²SCAN": 0.47, "PBEsol": 0.42, "RPBE": 0.47}, "barrier_eV": {"r²SCAN": 1.68, "PBEsol": 1.68, "RPBE": 1.5}, "top_over_the_element_eV": {"r²SCAN": 2.16, "PBEsol": 2.1, "RPBE": 1.97}, "end_over_start_eV": {"r²SCAN": 1.11, "PBEsol": 1.1, "RPBE": 0.93}, "log10_of_the_hop's_rate_per_s": {"100 °C": {"r²SCAN": -9.9, "PBEsol": -9.7, "RPBE": -7.4, "spread": 2.5}, "400 °C": {"r²SCAN": 0.5, "PBEsol": 0.6, "RPBE": 1.9, "spread": 1.4}}, "in_r²SCAN": {"start's_distance_from_the_void_Å": 1.7, "at_the_start": {"neighbours": {"Ni": {"count": 5, "shortest_Å": 2.65, "mean_Å": 2.85}, "Ta": {"count": 8, "shortest_Å": 2.63, "mean_Å": 2.93}}, "charge_e": 0.42, "volume_Å³": 16.1, "moment_μB": 0.0}, "host_atoms_displaced_over_1_Å_at_the_start": {"Ni": 2, "Ta": 2}, "rise_in_the_cell's_pressure_on_insertion_GPa": 2.78, "estimated_change_at_a_relaxed_volume_eV": {"solution_energy": -0.15, "barrier": -0.06}, "at_the_top": {"neighbours": {"Ni": {"count": 4, "shortest_Å": 2.59, "mean_Å": 2.71}, "Ta": {"count": 7, "shortest_Å": 2.48, "mean_Å": 2.72}}, "charge_e": -0.07, "volume_Å³": 15.9, "moment_μB": 0.0}, "moving_most_across_the_top": "Ta, 2.5 Å from the guest", "at_the_end": {"neighbours": {"Ni": {"count": 4, "shortest_Å": 2.42, "mean_Å": 2.55}, "Ta": {"count": 7, "shortest_Å": 2.46, "mean_Å": 2.82}}, "charge_e": 0.23, "volume_Å³": 14.7, "moment_μB": 0.0}, "jump_Å": 2.24, "neighbours_left_behind": 6, "other_atoms_that_moved_over_1_Å": ["Ta 2.0", "Ni 2.0", "Ta 1.3", "Ni 1.2"], "band": [[0.0, 0.0], [0.5, 0.24], [0.8, 0.42], [0.8, 0.51], [0.8, 0.76], [0.8, 0.83], [1.1, 1.28], [1.5, 1.75], [1.7, 1.47], [1.9, 1.4], [2.2, 1.24]], "other_bands'_tops_eV": ["1.75", "2.18", "2.47 (unfinished)", "3.33 (unfinished)"], "moved_with_spin": false, "rise_in_the_cell's_pressure_from_start_to_top_GPa": 0.52}}, {"cell": 2, "barrier_eV": {"PBEsol": 1.1, "RPBE": 1.07}, "end_over_start_eV": {"PBEsol": 0.98, "RPBE": 0.91}, "log10_of_the_hop's_rate_per_s": {"100 °C": {"r²SCAN": -3.1, "PBEsol": -2.0, "RPBE": -1.5, "spread": 1.6}, "400 °C": {"r²SCAN": 4.3, "PBEsol": 4.9, "RPBE": 5.2, "spread": 0.9}}, "in_r²SCAN": {"start's_distance_from_the_void_Å": 3.4, "at_the_start": {"neighbours": {"Ni": {"count": 8, "shortest_Å": 2.52, "mean_Å": 2.84}, "Ta": {"count": 8, "shortest_Å": 2.65, "mean_Å": 3.13}}, "charge_e": 0.83, "volume_Å³": 15.1, "moment_μB": 0.0}, "host_atoms_displaced_over_1_Å_at_the_start": {"Ni": 3, "Ta": 1}, "rise_in_the_cell's_pressure_on_insertion_GPa": 2.94, "estimated_change_at_a_relaxed_volume_eV": {"solution_energy": -0.17, "barrier": -0.03}, "at_the_top": {"neighbours": {"Ni": {"count": 8, "shortest_Å": 2.49, "mean_Å": 2.77}, "Ta": {"count": 7, "shortest_Å": 2.72, "mean_Å": 3.1}}, "charge_e": 0.7, "volume_Å³": 14.6, "moment_μB": 0.0}, "moving_most_across_the_top": "the guest", "at_the_end": {"neighbours": {"Ni": {"count": 8, "shortest_Å": 2.55, "mean_Å": 2.83}, "Ta": {"count": 7, "shortest_Å": 2.68, "mean_Å": 3.05}}, "charge_e": 0.79, "volume_Å³": 14.9, "moment_μB": 0.0}, "jump_Å": 3.69, "neighbours_left_behind": 10, "other_atoms_that_moved_over_1_Å": ["Ni 2.8", "Ni 2.7", "Ni 2.2", "Ta 1.2", "Ta 1.1"], "band": [[0.0, 0.0], [0.6, 0.65], [1.3, 0.91], [1.6, 0.53], [2.1, 0.49], [3.1, 1.12], [3.7, 0.9]], "other_bands'_tops_eV": ["2.17 (unfinished)", "3.66 (unfinished)"], "moved_with_spin": false, "rise_in_the_cell's_pressure_from_start_to_top_GPa": 0.26}}, {"cell": 3, "took_the_site_of_a_host_atom": "Ni", "solution_energy_eV": {"r²SCAN": 0.21, "PBEsol": 0.09, "RPBE": 0.06}, "barrier_eV": {"r²SCAN": 2.59, "PBEsol": 2.5, "RPBE": 2.19}, "top_over_the_element_eV": {"r²SCAN": 2.8, "PBEsol": 2.6, "RPBE": 2.25}, "end_over_start_eV": {"r²SCAN": 2.05, "PBEsol": 2.04, "RPBE": 1.74}, "log10_of_the_hop's_rate_per_s": {"100 °C": {"r²SCAN": -22.1, "PBEsol": -20.9, "RPBE": -16.7, "spread": 5.4}, "400 °C": {"r²SCAN": -6.2, "PBEsol": -5.6, "RPBE": -3.2, "spread": 3.0}}, "in_r²SCAN": {"start's_distance_from_the_void_Å": 3.4, "at_the_start": {"neighbours": {"Ni": {"count": 6, "shortest_Å": 2.41, "mean_Å": 2.7}, "Ta": {"count": 9, "shortest_Å": 2.74, "mean_Å": 3.18}}, "charge_e": 0.81, "volume_Å³": 14.9, "moment_μB": 0.0}, "host_atoms_displaced_over_1_Å_at_the_start": {"Ni": 5, "Ta": 2}, "rise_in_the_cell's_pressure_on_insertion_GPa": 2.98, "estimated_change_at_a_relaxed_volume_eV": {"solution_energy": -0.18, "barrier": -0.09}, "at_the_top": {"neighbours": {"Ni": {"count": 6, "shortest_Å": 2.45, "mean_Å": 2.79}, "Ta": {"count": 6, "shortest_Å": 2.7, "mean_Å": 2.9}}, "charge_e": 0.57, "volume_Å³": 16.1, "moment_μB": 0.0, "atoms_near": "Ni 2.29 -0.74 0.45; Ni -2.48 0.09 0.70; Ni -1.73 -1.88 -0.53; Ta -0.69 -0.88 2.46; Ta 0.38 -0.65 -2.60; Ta -1.63 2.09 -1.11; Ni 1.56 0.12 2.51; Ta -1.24 1.92 1.91; Ni -2.14 -0.03 -2.13; Ta 2.59 0.88 -1.29; Ta 1.29 -2.75 -0.65; Ni 0.44 3.08 -0.02; Ni -0.60 -3.19 1.20"}, "moving_most_across_the_top": "the guest", "at_the_end": {"neighbours": {"Ni": {"count": 6, "shortest_Å": 2.47, "mean_Å": 2.64}, "Ta": {"count": 8, "shortest_Å": 2.6, "mean_Å": 3.03}}, "charge_e": 0.7, "volume_Å³": 14.3, "moment_μB": 0.0}, "jump_Å": 2.81, "neighbours_left_behind": 7, "other_atoms_that_moved_over_1_Å": ["Ta 2.4", "Ni 2.2", "Ta 1.4", "Ni 1.3", "Ni 1.3", "Ni 1.3", "Ta 1.3", "Ta 1.2", "Ni 1.1", "Ni 1.0"], "band": [[0.0, 0.0], [0.2, 0.57], [0.4, 1.18], [0.5, 1.73], [0.7, 2.42], [1.3, 2.25], [1.8, 2.38], [2.0, 2.74], [2.5, 2.42], [2.8, 2.37], [2.8, 2.15]], "other_bands'_tops_eV": ["3.51", "4.21 (unfinished)"], "moved_with_spin": false, "rise_in_the_cell's_pressure_from_start_to_top_GPa": 0.71}}, {"cell": 3, "took_the_site_of_a_host_atom": "Ni", "solution_energy_eV": {"r²SCAN": 1.04, "PBEsol": 1.06, "RPBE": 0.94}, "barrier_eV": {"PBEsol": 1.08, "RPBE": 1.06}, "top_over_the_element_eV": {"r²SCAN": 2.23, "PBEsol": 2.14, "RPBE": 2.0}, "end_over_start_eV": {"r²SCAN": 0.47, "PBEsol": 0.61, "RPBE": 0.37}, "log10_of_the_hop's_rate_per_s": {"100 °C": {"r²SCAN": -3.2, "PBEsol": -1.7, "RPBE": -1.4, "spread": 1.8}, "400 °C": {"r²SCAN": 4.2, "PBEsol": 5.1, "RPBE": 5.2, "spread": 1.0}}, "in_r²SCAN": {"start's_distance_from_the_void_Å": 1.9, "at_the_start": {"neighbours": {"Ni": {"count": 5, "shortest_Å": 2.59, "mean_Å": 2.8}, "Ta": {"count": 9, "shortest_Å": 2.71, "mean_Å": 3.03}}, "charge_e": 0.48, "volume_Å³": 15.7, "moment_μB": 0.0}, "host_atoms_displaced_over_1_Å_at_the_start": {"Ni": 12, "Ta": 7}, "rise_in_the_cell's_pressure_on_insertion_GPa": 3.06, "estimated_change_at_a_relaxed_volume_eV": {"solution_energy": -0.19, "barrier": -0.01}, "at_the_top": {"neighbours": {"Ni": {"count": 5, "shortest_Å": 2.46, "mean_Å": 2.7}, "Ta": {"count": 9, "shortest_Å": 2.7, "mean_Å": 3.11}}, "charge_e": 0.54, "volume_Å³": 15.7, "moment_μB": 0.0}, "moving_most_across_the_top": "Ta, 5.6 Å from the guest", "at_the_end": {"neighbours": {"Ni": {"count": 7, "shortest_Å": 2.4, "mean_Å": 2.67}, "Ta": {"count": 8, "shortest_Å": 2.89, "mean_Å": 3.11}}, "charge_e": 0.89, "volume_Å³": 14.2, "moment_μB": 0.0}, "jump_Å": 2.25, "neighbours_left_behind": 6, "other_atoms_that_moved_over_1_Å": ["Ta 1.7", "Ta 1.6", "Ta 1.4", "Ni 1.4", "Ni 1.4"], "band": [[0.0, 0.0], [0.2, 0.45], [0.5, 1.21], [0.8], [1.0, 1.17], [1.2, 1.07], [1.5, 1.13], [1.6, 1.31], [1.6, 1.23], [1.8, 1.16], [2.2, 0.69]], "other_bands'_tops_eV": ["3.31 (unfinished)"], "moved_with_spin": false, "rise_in_the_cell's_pressure_from_start_to_top_GPa": 0.11}}], "run_times": ["a search for paths on the learned potential PET-MAD-S 1.6 (101 atoms): 4,779 s on 16 vCPUs (Intel Xeon).", "r²SCAN relaxations and elastic bands in our DFT code, for a guest in a void, 15 runs (101 atoms): 39 to 122 s each on one H100.", "searches for saddles and their ends with a learned potential, and not DFT, 6 runs (101 atoms): 20 to 198 s each on one shared H100.", "searches for lower electronic states, and single points in r²SCAN, PBEsol and RPBE, in our DFT code, 7 runs (100 to 101 atoms): 60 to 227 s each on one H100.", "r²SCAN relaxation of an element's crystal in our DFT code (1 atoms): 9 s on 8 vCPUs (AMD EPYC).", "PBEsol relaxation of an element's crystal in our DFT code (1 atoms): 7 s on 8 vCPUs (AMD EPYC).", "RPBE relaxation of an element's crystal in our DFT code (1 atoms): 6 s on 8 vCPUs (AMD EPYC).", "searches for lower electronic states, and single points in r²SCAN, PBEsol and RPBE, in our DFT code, 2 runs (100 atoms): 58 to 72 s each on one H200."]}